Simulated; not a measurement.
{"formula": "SrP2O6", "space_group": "P2_1/c", "property": "band gap under pressure", "method": {"name": "r²SCAN, from cells of slightly less and more volume with the shape and atoms relaxed, at 0 K", "program": "dft", "known_error": "In our tests of r²SCAN on nine mostly stiff crystals without moments, the gap's dE/d ln V was on average 1.0 eV from the measured one and its dE/dP 7 meV per GPa, though a soft crystal's error per GPa can be many times that."}, "notes": ["The remaining notes are on the crystal's structure and ground state.", "The gap in r²SCAN is typically 20 to 30% too narrow, by our tests."], "values": {"gap_slope_with_pressure_meV_per_GPa": 68.7, "gap_slope_with_log_volume_eV": -3.37, "least_direct_gap_slope_with_log_volume_eV": -3.3, "hydrostatic_bulk_modulus_GPa": 49.0}, "structure": {"cell": {"a": 7.207, "b": 7.958, "c": 17.441, "beta": 90.61}, "sites": [["Sr", "4e", 0.017, 0.159, 0.3259], ["Sr", "4e", 0.482, 0.6155, 0.1035], ["P", "4e", 0.1381, 0.1965, 0.54], ["P", "4e", 0.2287, 0.0154, 0.1427], ["P", "4e", 0.2584, 0.711, 0.9101], ["P", "4e", 0.3715, 0.5139, 0.3065], ["O", "4e", 0.0685, 0.0573, 0.1921], ["O", "4e", 0.077, 0.7437, 0.9587], ["O", "4e", 0.1759, 0.0546, 0.5939], ["O", "4e", 0.1894, 0.1782, 0.4579], ["O", "4e", 0.229, 0.5928, 0.8444], ["O", "4e", 0.2367, 0.1348, 0.0693], ["O", "4e", 0.2406, 0.6611, 0.6141], ["O", "4e", 0.2938, 0.6017, 0.3819], ["O", "4e", 0.3025, 0.5933, 0.2346], ["O", "4e", 0.3407, 0.1698, 0.818], ["O", "4e", 0.4119, 0.6613, 0.9638], ["O", "4e", 0.4129, 0.0638, 0.189]], "relaxed_in": "r²SCAN", "starting_structure": "a measured one from the Crystallography Open Database"}, "ground_state": {"method": "r²SCAN", "program": "dft", "energy_above_hull_meV_per_atom": 0, "band_gap_eV": 6.35, "magnetic_order": "none"}, "notes_on_the_results": {"notes": ["With 2% less and more volume (steps of 0.02 in ln V), and the shape and atoms relaxed, the pressure changes by +1.03 and −0.94 GPa, which is a bulk modulus of 49.0 GPa. Each 1% of volume changes a by 0.28%, b by 0.31% and c by 0.41%, and the angles too.", "The r²SCAN gap changes by +67 meV when squeezed and by −68 meV when stretched, so dE/d ln V is −3.37 eV and dE/dP is 68.7 meV per GPa.", "The least direct gap changes by +66 meV when squeezed and by −66 meV when stretched, so its dE/d ln V is −3.30 eV and its dE/dP is 67.4 meV per GPa."]}, "run_times": {"this_property": ["r²SCAN relaxation in a fixed cell, 7 runs (72 atoms, 40 k-points): from 43 s (3 steps) to 2.1 min (7 steps) on 16 vCPUs, summing to 9.5 min.", "r²SCAN single point with band energies, 3 runs (72 atoms, 12 k-points, bands at 36 k-points): 37 to 47 s each on 16 vCPUs (Intel Xeon), summing to 2.1 min.", "Together these used 3.1 vCPU-hours."]}}